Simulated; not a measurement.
{"formula": "Sr4Cu2Fe3O8Se2", "space_group": "I4/mmm", "property": "surface energy and work function", "of": {"face": "(1 0 3)", "termination": "O, with 2 Se at 0.40 Å beneath it as cut"}, "method": {"name": "r²SCAN on a slab", "program": "dft"}, "notes": ["The cut parts a slightly buckled plane of atoms, and a face that ends in the whole plane can have very different values.", "The slab is bare and stoichiometric. A learned potential (PET-OMat) chose its cut and starting positions, from which r²SCAN relaxed it.", "The remaining notes are on the crystal's structure and ground state.", "r²SCAN binds monovalent Cu in oxides too weakly against divalent Cu and the metal, by about 0.1 eV for each Cu atom in our test against measurement. So it makes Cu₂O unstable against CuO and Cu, though the real one is stable.", "Without a U, r²SCAN can turn an insulating oxide or halide with moments into a metal.", "r²SCAN can give a metal moments that are too large, or that the real one lacks, and can choose the wrong order."], "caution": "Some of these results are doubtful; see the notes after them.", "structure": {"cell": {"a": 3.896, "c": 36.241}, "sites": [["Sr", "4e", 0, 0, 0.3426], ["Sr", "4e", 0, 0, 0.4483], ["Cu", "4d", 0, 0.5, 0.25], ["Fe", "2a", 0, 0, 0], ["Fe", "4e", 0, 0, 0.1061], ["O", "4c", 0, 0.5, 0], ["O", "4e", 0, 0, 0.0552], ["O", "8g", 0, 0.5, 0.117], ["Se", "4e", 0, 0, 0.2083]], "relaxed_in": "r²SCAN", "starting_structure": "a calculated one from the Open Quantum Materials Database", "slab": {"atoms": 114, "thickness_A": 11.1, "surface_cell": {"a": 7.79, "b": 19.14, "gamma": 84.2}}}, "values": {"surface_energy_J_per_m2": null, "work_function_eV": null}, "ground_state": {"method": "r²SCAN", "program": "dft", "energy_above_hull_meV_per_atom": 3, "magnetic_order": "ferrimagnetic"}, "notes_on_the_results": {"notes": ["The slab, or the cell that it's set against, may not have kept the crystal's state of spins and orbitals. So its figures are unreliable, and none is given as a value.", "The cut breaks 16.2 Sr–O (2.44 to 3.07 Å), 5.4 Sr–Se (3.31 to 3.32 Å), 4.0 Fe–O (1.99 to 2.02 Å), 2.7 Cu–Cu (2.75 to 2.76 Å) and 2.7 Cu–Se (2.47 Å) bonds per nm², for the two new faces together.", "The remaining notes are on the crystal's structure and ground state.", "In its magnetic order, a distortion shifts atoms by up to 0.07 Å, which is averaged out in the structure that is given."], "on_the_method": {"known_error": "None applies, since it gives no value."}}, "run_times": {"this_property": ["The learned potential PET-OMat, first guess at the structure, which DFT may not use (38 atoms): 8 s on 4 vCPUs (AMD EPYC).", "The learned potential PET-OMat, screening and relaxations of candidate slabs, 5 runs: from 11 s (at most 96 atoms) to 5.2 min (at most 129 atoms, 6 faces) on 16 vCPUs (AMD EPYC), summing to 14 min.", "r²SCAN relaxation in a fixed cell, 4 runs (spin-polarised, cell with vacuum): from 2.4 min (38 atoms, 49 k-points, 6 steps) to 21 min (114 atoms, 10 k-points, 15 steps) on 16 vCPUs (AMD EPYC), summing to 53 min.", "r²SCAN single point, 7 runs (spin-polarised): from 2.4 min (38 atoms, 100 k-points, cell with vacuum) to 15 min (114 atoms, 21 k-points, cell with vacuum) on 16 vCPUs (AMD EPYC), summing to 54 min.", "Together these used 32 vCPU-hours.", "These runs were for 4 cuts of its faces together."]}}